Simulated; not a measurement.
{"property": "binding of a point defect to a dislocation", "host": "AlSb", "host_structure": "zinc-blende", "dislocation": "30° Shockley partial", "burgers_vector": "1/6⟨112⟩, 2.52 Å long", "line": "⟨110⟩", "glide_plane": "{111}", "core": "Al core", "form": "glide set, with its core atoms paired along the line", "defect": "Ni in place of Al", "series": ["Substitutes for Al, and its vacancy, at the 30° Shockley partial (Al core) in AlSb, by defect", "Ni in place of Al at the dislocations of AlSb, by dislocation"], "definition": "The defect's energy in the perfect crystal less that at its best place found at the core, each over the same cell without it, so that a positive value means attraction. The defect is defined by the atoms added and removed, and may take any shape. The main value has the Fermi level at the middle of each method's own gap, and on each side the charge that HSE06 makes stable there, among those found. The cores' own bands keep their filling.", "cell": "A periodic cell of 576 atoms, 17.5 Å long along the line, has two straight dislocations of opposite sign, joined by a ribbon of intrinsic stacking fault. Each lies 21 Å from the nearest other, and the cell was strained to cancel its mean stress, except along the line. The two cores are chemically unlike, and can carry opposite charges, which shifts each one's electrostatic potential. One dislocation takes the defect.", "method": "Plane-wave PAW DFT in our DFT code, at 0 K, with no vibrations or spin–orbit coupling. Every run has a cutoff of 330 eV (the middle of its fade, and below the program's default for many elements), with our DFT code's larger frozen core for Sb, and Gaussian smearing of 0.01 eV. r²SCAN relaxed the structures, at its own lattice. The values in HSE06 and a dielectric-dependent r²SCAN hybrid (9.7% exact exchange, which is 1/ε∞ in r²SCAN) are single points on those. Each supercell's energy follows our DFT code's search for lower electronic states, magnetic ones included. The reference is a perfect supercell of 576 atoms with the same length along the line. Forces are under 0.02 eV/Å, at the k-point (¼, ¼, ¼). Charged cells have Kumagai and Oba's correction, with r²SCAN's static permittivity (a mean of 11.6), and the two cells are aligned by the potential at the atoms farthest from the cores. A charge counts only where our own test finds its carriers bound to the defect, and not spread through the cell or along a core. A carrier that only a hybrid's own relaxation would trap is missed.", "search": "At the core the learned potential PET-OMat made 62 relaxations, from unlike sites and from random leaps. At each charge of the main search another learned potential relaxed 42 starts. DFT relaxed 20 structures: the lowest of those and some sites picked for their strain or bonding, and at other charges its own lowest, and some for their likeness to the crystal's best. The perfect crystal was searched likewise, with 7 in DFT. At the charge −1 HSE06 prefers a state at the core whose place or spin is like the crystal's, and which lies 0.25 eV above r²SCAN's best in r²SCAN, so every method takes that one.", "known_errors": "This kind of calculation missed its small check against measurements. In Si, r²SCAN binds neutral O 44% and neutral B 90% more strongly than measured, and neutral Au 53% more weakly, though measurements average over sites. A weaker check of sites, mostly against images of nitride alloys, passed with 9 of 10: in eight cases in GaN, AlN and diamond (four from one experiment) r²SCAN puts the solute on the observed side of the core, as its size alone would, and in GaN it picks the dislocation that gathers more Al, but not the one that gathers more Mg. Binding energies in other hosts, and the charge levels, are unchecked. In 15 repeats, a cell with 1.8 times the atoms changed r²SCAN's binding by 0.025 eV (3%) on average, and by up to 0.08 eV (20%) for a charged dopant in GaAs. In 5, a longer line changed it by 0.016 eV (1%) on average. In 29 random cases, two searches from different seeds, one twice as wide and neither with exchanges of atoms, gave main values within 0.05 eV in 25. For a vacancy and an interstitial in SiC they differed by 0.6 and 0.7 eV (19 and 66%). In 6 cases the energy at some charge differed by over 0.1 eV, so the other charges and the levels are less sure. On 67 bindings in 14 semiconductors, r²SCAN in VASP differed by 0.024 eV (2%) on average, and at most by 0.18 eV (43%), for Cu in InP. That leaves out five in which VASP ended in another spin state, and those in which it gave no value. In 58 tests of r²SCAN, PBEsol and RPBE on small cells, these settings gave forces within 0.5% of those at 600 eV with the default cores.", "charge": {"at_the_core": 0, "in_the_perfect_crystal": -1}, "binding_energy_eV": {"r²SCAN": 0.37, "HSE06": 0.32, "dielectric-dependent r²SCAN hybrid": 0.27}, "by_charge": {"+2": {"r²SCAN at the core": "leaves holes in a band", "r²SCAN in the perfect crystal": "not calculated"}, "+1": {"r²SCAN at the core": "3 Sb + 1 Al at 2.47–2.54 Å, 0.0 μB, but not stable while the clean core is neutral, so the core itself may hold these carriers", "r²SCAN in the perfect crystal": "2 Al + 3 Sb at 2.42–2.59 Å, 2.0 μB, and metastable, as freeing carriers to a band gains 1.71 eV"}, "0": {"r²SCAN at the core": "1 Al + 3 Sb at 2.46–2.55 Å, 1.0 μB", "r²SCAN in the perfect crystal": "4 Sb at 2.54–2.55 Å, 3.0 μB", "binding_eV": {"r²SCAN": 0.79, "HSE06": 1.09}}, "−1": {"r²SCAN at the core": "4 Sb at 2.53–2.58 Å, 2.0 μB", "r²SCAN in the perfect crystal": "4 Sb at 2.55–2.57 Å, 2.0 μB"}, "−2": {"r²SCAN at the core": "changes the other dislocation's bonds, probably by passing carriers to it", "r²SCAN in the perfect crystal": "4 Sb at 2.51–2.55 Å, 1.0 μB"}}, "charge_levels": {"about": "Transitions between the charges that count, in eV above the perfect crystal's valence edge, so with no shallow, hydrogen-like ones. HSE06 has only the charges that r²SCAN makes stable, or nearly so, in or near its gap, at the core or in the crystal. The core's are given only within the window in which the clean core stays neutral, as judged by the clean array's bands and by opening a bond to trap two carriers.", "r²SCAN": {"crystal's_gap": 1.52, "in_the_perfect_crystal": {"0/−1": 0.33, "−1/−2": 1.11}, "window": [0.14, 1.0], "at_the_core": "none found", "binding_eV_with_the_Fermi_level_at_the_window's_ends": [0.79, 0.13]}, "HSE06": {"crystal's_gap": 1.79, "in_the_perfect_crystal": {"0/−1": 0.13, "−1/−2": 1.17}, "window": [0.28, 1.35], "at_the_core": {"0/−1": 1.19}, "binding_eV_with_the_Fermi_level_at_the_window's_ends": [0.93, "unknown, as the core has no state with the crystal's charge"]}}, "by_place": {"about": "r²SCAN's binding at each unlike place that it relaxed, with the charge 0 there and in the perfect crystal.", "columns": ["x from the core's middle (Å)", "y", "the clean site's volume (% over the crystal's)", "nearest atoms", "binding (eV)"], "rows": [[0.3, 0.4, -2.9, "1 Al + 3 Sb at 2.46–2.55 Å, with 1 μB, for 3 in the crystal", 0.79], [-0.1, 0.4, -3.7, "1 Al + 3 Sb at 2.47–2.55 Å, with 1 μB, for 3 in the crystal", 0.78], [1.9, -3.2, 4.5, "4 Sb at 2.54–2.59 Å, with 1 μB, for 3 in the crystal", 0.17], [-1.2, 4.0, -4.9, "4 Sb at 2.51–2.55 Å", 0.05], [-10.7, -10.4, 0.1, "4 Sb at 2.55 Å", 0.0, "between the dislocations"]]}, "structures_in_r²SCAN": {"about": "Of the main states. Atoms are given in Å from the guest, with z along the line, and at the core y normal to {111}. The crystal's nearest neighbours are 2.68 Å apart. A Löwdin charge depends on its basis, and suits only a comparison of the two places.", "clean_core": {"period_ang": 8.74, "in_8.74_ang_of_line": {"rings_of_3_4_5_or_7_atoms": {"5": 3}, "atoms_without_their_four_usual_neighbours": {"Al bonded to 1 Al and 3 Sb": 2}}, "shortest_and_longest_bonds_ang": {"Al–Sb": [2.63, 2.77], "Al–Al": [2.62, 2.62]}, "least_and_greatest_bond_angle_deg": [86, 129]}, "at_the_core": {"ang_from_the_core's_middle": 0.5, "side": "level with its middle", "clean_site's_Voronoi_volume_percent_over_the_crystal's": -2.9, "clean_site's_neighbours": {"Al": 1, "Sb": 3}, "electron's_potential_energy_at_the_clean_site_over_the_far_atoms'_eV": 0.76, "nearest_atoms": "1 Al + 3 Sb at 2.46–2.55 Å", "ang_off_its_site": 0.26, "host_atoms_that_moved_over_0.3_bonds": 0, "Lowdin_charge_e": 0.57, "moment_added_to_the_cell_muB": 1.0, "guest's_Hirshfeld_moment_muB": 0.72, "atoms": ["Ni 0.00 0.00 0.00", "Al -0.41 0.17 2.42", "Sb -2.29 -0.94 -0.23", "Sb -0.15 2.45 -0.71", "Sb 1.84 -0.94 -1.50", "Al 3.29 -0.15 0.66", "Sb 1.97 -1.00 2.83", "Al -1.43 3.58 1.33", "Al -2.13 -3.63 -0.06", "Al -3.82 -0.17 1.79", "Al 2.28 3.46 -1.05", "Al -3.48 -0.10 -2.59", "Sb -0.20 2.63 3.46", "Al 1.76 -3.62 -1.80", "Sb 3.55 2.52 1.07", "Al -1.32 3.37 -2.93", "Sb -2.37 -0.99 3.90", "Al 1.75 -3.68 2.54"]}, "in_the_perfect_crystal": {"nearest_atoms": "4 Sb at 2.55–2.57 Å", "ang_off_its_site": 0.12, "host_atoms_that_moved_over_0.3_bonds": 0, "Lowdin_charge_e": 0.71, "moment_added_to_the_cell_muB": 2.0, "guest's_Hirshfeld_moment_muB": 1.24, "charge_correction_eV": 0.06, "atoms": ["Ni 0.00 0.00 0.00", "Sb 1.21 -0.87 2.06", "Sb -0.08 2.55 -0.16", "Sb -2.43 -0.79 -0.16", "Sb 1.11 -0.79 -2.18", "Al -0.01 0.00 4.25", "Al 3.72 0.00 2.11", "Al -1.28 3.55 2.01", "Al -3.78 0.01 2.01", "Al 1.23 -3.52 2.11", "Al 2.40 3.55 -0.11", "Al -2.55 -3.46 -0.11", "Al 3.66 0.01 -2.27", "Al 1.20 -3.46 -2.27", "Al -0.04 0.02 -4.44", "Al -3.81 0.02 -2.27", "Al -1.30 3.58 -2.28"]}}, "run_times": ["r²SCAN relaxation of the host alone in the dipole's cell, with a search for lower electronic states, in our DFT code (576 atoms): 37 s on one H100.", "a search of a defect's sites and shapes, with the learned potential PET-OMat, 2 runs (576 atoms): 155 to 188 s each on 16 vCPUs (AMD EPYC).", "r²SCAN relaxation of the defect in the dipole's cell, with a search for lower electronic states, in our DFT code, 20 runs (576 atoms): 78 to 132 s each on one H100.", "relaxations with a learned potential, and not DFT, 9 runs (576 atoms): 3 to 7 s each on one shared H100.", "r²SCAN relaxation of the host after the guest has left, in the dipole's cell, with a search for lower electronic states, in our DFT code (576 atoms): 36 s on one H100.", "HSE06 single point of the defect in the dipole's cell, with a search for lower electronic states, in our DFT code, 5 runs (576 atoms): 197 to 359 s each on one H100.", "HSE06 single point of the host alone in the dipole's cell, with a search for lower electronic states, in our DFT code (576 atoms): 66 s on one H100.", "r²SCAN relaxation of carriers that the clean core traps, in the dipole's cell, with a search for lower electronic states, in our DFT code, 2 runs (576 atoms): 34 to 206 s each on one H100.", "HSE06 single point of carriers that the clean core traps, in the dipole's cell, with a search for lower electronic states, in our DFT code (576 atoms): 61 s on one H100.", "dielectric-dependent r²SCAN hybrid single point of the defect in the dipole's cell, with a search for lower electronic states, in our DFT code (576 atoms): 218 s on one H100.", "dielectric-dependent r²SCAN hybrid single point of the host alone in the dipole's cell, with a search for lower electronic states, in our DFT code (576 atoms): 89 s on one H100.", "r²SCAN relaxation of the host alone in the perfect supercell, with a search for lower electronic states, in our DFT code (576 atoms): 31 s on one H100.", "r²SCAN relaxation of the defect in the perfect supercell, with a search for lower electronic states, in our DFT code, 7 runs (576 atoms): 82 to 132 s each on one H100.", "HSE06 single point of the defect in the perfect supercell, with a search for lower electronic states, in our DFT code, 3 runs (576 atoms): 242 to 289 s each on one H100.", "HSE06 single point of the host alone in the perfect supercell, with a search for lower electronic states, in our DFT code (576 atoms): 67 s on one H100.", "dielectric-dependent r²SCAN hybrid single point of the defect in the perfect supercell, with a search for lower electronic states, in our DFT code (576 atoms): 219 s on one H100.", "dielectric-dependent r²SCAN hybrid single point of the host alone in the perfect supercell, with a search for lower electronic states, in our DFT code (576 atoms): 93 s on one H100."]}